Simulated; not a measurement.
{"formula": "NaLi2Cu2O4", "space_group": "C2/m", "property": "a calculation that gave no result", "of": {"calculation": "a fit to the energies of spin orders", "settings": {"transition": "Néel"}}, "method": {"name": "a fit to the energies of spin orders, for the crystal as relaxed in r²SCAN", "program": "The DFT code for the ground state"}, "notes": ["The remaining notes are on the crystal's structure and ground state.", "r²SCAN can choose the wrong magnetic order, or give one to a crystal that really has none."], "caution": "The crystal's structure or ground state is in some doubt; see the notes after the results.", "structure": {"cell": {"a": 10.189, "b": 2.8, "c": 7.537, "beta": 118.93}, "sites": [["Na", "2a", 0, 0, 0], ["Li", "4i", 0.3601, 0, 0.617], ["Cu", "4i", 0.1602, 0, 0.7498], ["O", "4i", 0.2465, 0, 0.3202], ["O", "4i", 0.4344, 0, 0.1916]], "relaxed_in": "r²SCAN", "starting_structure": "a calculated one, made by putting other elements into a structure from the Materials Project or the Crystallography Open Database and relaxing it with the learned potential PET-OMat"}, "ground_state": {"method": "r²SCAN", "program": "dft", "energy_above_hull_meV_per_atom": 0, "magnetic_order": "antiferromagnetic"}, "notes_on_the_results": {"notes": ["Like atoms have unlike moments in this crystal, so its orders don't differ by their spins' directions alone.", "The remaining notes are on the crystal's structure and ground state.", "In its magnetic order, a distortion shifts atoms by up to 0.06 Å, which is averaged out in the structure that is given.", "Without a U, the gap in r²SCAN of a compound with moments on an open d shell can be several times too narrow."]}}